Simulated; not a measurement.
{"formula": "WFeNi2", "space_group": "I4/mmm", "property": "Bader charges", "method": {"name": "r²SCAN, with Bader's analysis of the density", "program": "our DFT code", "known_error": "In our tests on over 100 crystals, our DFT code's and VASP's mean charges of an element differed by 0.01 e in the median, and by about 0.3 e at most, in perchlorates, where our DFT code's match a calculation with all the electrons."}, "notes": ["A Bader charge is not an oxidation state: in a salt it's usually smaller, and in an alloy it also counts how the atoms share the space.", "Our own script averages the atoms' charges, and gives any maximum of the density on a bond between two like atoms of a non-metal or metalloid to those atoms.", "Electrons between the atoms, as in an electride, count as an atom's unless the density has a maximum there.", "The values leave out spin–orbit coupling.", "The remaining notes are on the crystal's structure and ground state.", "r²SCAN puts the magnetic metals Cr, Fe and Co too low in energy beside many of their compounds, so one that has been made can seem unstable, most of all where that element is among its competing phases.", "r²SCAN can give a metal moments that are too large, or that the real one lacks, and can choose the wrong order."], "structure": {"cell": {"a": 3.611, "c": 7.33}, "sites": [["W", "2a", 0, 0, 0], ["Fe", "2b", 0, 0, 0.5], ["Ni", "4d", 0, 0.5, 0.25]], "relaxed_in": "r²SCAN", "starting_structure": "a calculated one from the Alexandria database"}, "values": {"mean_charges_e": {"W": 0.59, "Fe": 0.18, "Ni": -0.39}, "mean_basin_volumes_Å3": {"W": 14.2, "Fe": 10.6, "Ni": 11.5}}, "ground_state": {"method": "r²SCAN", "program": "our DFT code", "energy_above_hull_meV_per_atom": 156, "magnetic_order": "ferromagnetic"}, "run_times": {"this_property": ["Our DFT code, r²SCAN single point with Bader charges (4 atoms, 4,800 k-points, spin-polarised): 83 s on 4 vCPUs (AMD EPYC)."]}}